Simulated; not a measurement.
{"formula": "Ba2AsAt", "space_group": "R-3m", "property": "refractive index and optical absorption", "method": {"name": "r²SCAN+rVV10 by independent particles, moved to HSE06's gap, without excitons, local fields, phonons or spin–orbit coupling", "program": "dft", "known_error": "In our tests on 54 crystals with direct gaps over 1.2 eV, it missed the refractive index measured below the gap by 3% on average, while Abbe numbers were about a quarter too high, and absorption near the edge was often only half the measured."}, "notes": ["If p, d or f levels of At form a band edge, spin–orbit coupling mixes them, which can brighten a weak or forbidden transition, though not one that parity forbids.", "The onsets share the error of HSE06's gap. In our tests on 150 semiconductors to which it gave 1 to 4 eV, HSE06 missed the measured gap by 0.3 eV on average, and was up to about 1 eV too narrow in ionic ones.", "Coordinates of k are in the reciprocal axes of the conventional cell.", "The remaining notes are on the crystal's structure and ground state.", "Nearly all the compounds of At from which the hull is built are copies of like elements' compounds, so a missing competing phase is likelier than usual.", "Spin–orbit coupling, left out unless a result names it, is strong in At. In our r²SCAN tests it raised four astatides' formation energies by 0.2 eV per At atom, lowered KAtF₄'s by as much, and narrowed the astatides' gaps by up to 0.9 eV.", "The gap in r²SCAN+rVV10 is typically 20 to 30% too narrow, by our tests."], "caution": "Some of these results are doubtful; see the notes after them.", "values": {"refractive_index_at_long_wavelengths": 2.43, "electronic_permittivity": 5.91, "refractive_index_at_589_nm": 2.85, "refractive_index_at_589_nm_by_polarisation": {"across c": 2.86, "along c": 2.81}, "birefringence_at_long_wavelengths": 0.007, "birefringence_at_589_nm": 0.052, "abbe_number": null, "onset_of_direct_absorption_at_1_per_μm_eV": 1.89, "onset_above_band_gap_eV": 0.02, "onset_of_direct_absorption_at_10_per_μm_eV": 2.52, "direct_absorption_at_589_nm_per_μm": 5.3, "efficiency_of_an_ideal_solar_cell_0.5_μm_thick_by_direct_absorption_percent": 24.7}, "structure": {"cell": {"a": 4.831, "c": 25.221}, "sites": [["Ba", "6c", 0, 0, 0.2666], ["As", "3a", 0, 0, 0], ["At", "3b", 0, 0, 0.5]], "relaxed_in": "r²SCAN+rVV10", "starting_structure": "a guess, made by putting other elements into another crystal's structure, with its cell estimated from like compounds, by learned potentials and a fit to DFT's volumes"}, "ground_state": {"method": "r²SCAN+rVV10", "program": "dft", "energy_above_hull_meV_per_atom": 0, "magnetic_order": "none"}, "notes_on_the_results": {"notes": ["Every transition is moved up by 0.40 eV, which makes the least direct gap 1.87 eV, as in HSE06. That is also its band gap.", "The transition across r²SCAN+rVV10's least direct gap, at the zone-boundary point k = (0, 0.5, 1), is weak: its Kane energy 2|p|²/m is 0.44 eV, as a mean over polarisations (0.66 across c and 0.00 along c). The first transition at that point whose mean Kane energy is 1 eV or more lies 2.77 eV higher.", "The polarisations' onsets lie close together: their spread, from where one reaches 1 per μm to where all do, is 0.07 eV.", "Up to 9 eV, the mean ε₂, smoothed by 0.1 eV, has 5 peaks, of which the lowest in energy and the most prominent are 4.5 at 3.0 eV, 5.8 at 3.6 eV, 6.4 at 5.4 eV and 7.5 at 6.3 eV.", "Light of 589 nm lies above the direct gap, so the index there is the real part of a complex one, which we haven't tested and which can change fast with the wavelength. The mean index rises by 0.1572 from 656 to 486 nm, for an Abbe number of 11.7, which doesn't count, since the crystal absorbs at or near those wavelengths.", "Sunlight (AM1.5G) offers 17.7 mA/cm² above the band gap of 1.87 eV, of which a film 500 nm thick on a mirror, with no reflection at its front, absorbs 17.1. With only the radiative loss of a perfect absorber with that gap, a film's efficiency would be 24.7%.", "Spin–orbit coupling, which is left out, narrows the least direct gap by 0.08 eV, and may move the onsets by as much."]}, "run_times": {"this_property": ["HSE06 single point with band energies (4 atoms, 108 k-points, bands at 2 k-points): 23 s on 16 vCPUs (Intel Xeon).", "r²SCAN+rVV10 single point with independent-particle optics, 2 runs (4 atoms, 108 k-points): 16 s (1 k-point for the optics, 18 empty bands) and 4.3 min (39 empty bands, k·p interpolation between the k-points) on 4 vCPUs (Intel Xeon).", "Together these used 24 vCPU-minutes."]}}